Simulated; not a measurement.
{"formula": "ZrCo4Ga", "space_group": "F-43m", "property": "magnetic moments under pressure", "method": {"name": "r²SCAN, from cells of slightly less and more volume with the shape and atoms relaxed, at 0 K", "program": "dft", "known_error": "In our tests of r²SCAN on three strongly magnetic metals, the net moment's fall with pressure was within 12% of the measured one in two of them, but three times too small in YFe₂, and in 29 crystals whose d ln m/d ln V was 1 or more, another meta-GGA found no magnetic order in half, and typically differed by a factor of two in the rest."}, "notes": ["The remaining notes are on the crystal's structure and ground state.", "r²SCAN puts the magnetic metals Cr, Fe and Co too low in energy beside many of their compounds, so one that has been made can seem unstable, most of all where that element is among its competing phases.", "r²SCAN can give a metal moments that are too large, or that the real one lacks, and can choose the wrong order."], "caution": "Some of these results are doubtful; see the notes after them.", "structure": {"cell": {"a": 6.809}, "sites": [["Zr", "4a", 0, 0, 0], ["Co", "16e", 0.6253, 0.6253, 0.6253], ["Ga", "4c", 0.25, 0.25, 0.25]], "relaxed_in": "r²SCAN", "starting_structure": "a calculated one from the Alexandria database"}, "values": {"log_moment_slope_with_log_volume": null, "hydrostatic_bulk_modulus_GPa": 134}, "ground_state": {"method": "r²SCAN", "program": "dft", "energy_above_hull_meV_per_atom": 91, "magnetic_order": "ferromagnetic"}, "notes_on_the_results": {"notes": ["With 2% less and more volume (steps of 0.02 in ln V), and the shape and atoms relaxed, in the same magnetic order, the pressure changes by +2.50 and −2.88 GPa, which is a bulk modulus of 134 GPa.", "The integral of the spin density's size, which is 1.38 μB per atom, changes by −6.04% when squeezed and by +3.34% when stretched. Those make no single slope, as where the spin state changes. The squeezed side alone gives a d ln m/d ln V of 3.02 and the stretched side 1.67, and neither counts as a result.", "Its elastic constants didn't settle whether the structure is mechanically stable, and these results are for it with its symmetry kept."]}, "run_times": {"this_property": ["r²SCAN relaxation in a fixed cell, 3 runs (6 atoms, 10×10×10 k-mesh, spin-polarised): from 11 s (1 step) to 12 s (3 steps) on 16 vCPUs, summing to 35 s."]}}